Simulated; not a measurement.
{"material": "an amorphous solid of 10.6% BaO, 42.3% Bi₂O₃, 47.1% SiO₂ by moles", "nominal_atomic_percent": {"Ba": 2.82, "Bi": 22.64, "O": 61.95, "Si": 12.59}, "how_its_cells_were_made": "The learned potential PET-MAD-S 1.6 cooled 6 melts of about 99 atoms (starting temperature 3600 to 4300 K) at 78 to 95 K/ps, with its pressure corrected to DFT's, to 45% of their starting temperature, and then to 300 K in a few ps. VASP, in r²SCAN+rVV10 without spin, then relaxed each glass's atoms and volume at 0 K. Springs kept the hot anions from pairing. So fast a quench leaves more disorder than a real glass has, and the composition may really crystallise or unmix.", "cell": "Number 1 of 6. One cell's values scatter about the glass's.", "atoms_in_the_cell": {"Ba": 3, "Bi": 22, "O": 60, "Si": 12}, "structure": {"method": "A learned potential's quench, last relaxed in r²SCAN+rVV10 by our DFT code.", "cubic_cell_side_angstrom": 11.709, "positions_angstrom": {"Ba": [[6.01, 10.16, 11.08], [10.96, 6.11, 2.28], [3.33, 11.34, 2.19]], "Bi": [[9.86, 1.27, 0.39], [1.88, 1.46, 10.34], [0.09, 0.18, 6.6], [10.59, 9.65, 10.56], [5.31, 3.29, 0.3], [3.7, 6.97, 0.22], [8.35, 10.32, 7.67], [2.44, 3.71, 6.99], [1.57, 4.45, 11.7], [4.08, 0.35, 8.21], [3.4, 6.56, 4.34], [1.43, 2.76, 3.47], [8.65, 9.75, 3.19], [8.64, 2.01, 7.53], [10.76, 7.95, 6.6], [7.67, 2.96, 3.7], [8.37, 4.66, 10.89], [6.09, 0.63, 5.55], [6.4, 6.49, 2.55], [6.44, 8.26, 5.68], [11.23, 3.91, 9.09], [2.37, 8.53, 8.08]], "O": [[1.43, 8.69, 10.02], [0.85, 7.56, 3.5], [6.74, 7.91, 0.68], [3.43, 4.42, 4.18], [3.42, 5.68, 6.94], [9.05, 8.95, 6.17], [8.96, 6.34, 0.3], [6.66, 4.91, 0.27], [1.38, 11.15, 10.84], [7.61, 10.63, 1.59], [6.98, 8.48, 3.61], [6.91, 0.72, 3.41], [2.49, 10.56, 6.65], [2.48, 9.46, 4.2], [6.45, 2.99, 9.95], [7.07, 10.48, 5.79], [4.3, 11.16, 4.69], [2.1, 1.17, 8.24], [1.7, 6.46, 0.52], [10.07, 6.71, 4.9], [8.15, 5.1, 4.13], [4.25, 8.76, 6.02], [4.67, 4.71, 9.06], [7.11, 0.66, 7.85], [11.21, 4.83, 10.97], [0.96, 1.01, 2.19], [11.61, 0.46, 4.5], [9.78, 4.37, 6.19], [0.08, 9.35, 5.39], [0.74, 4.63, 5.98], [9.25, 8.35, 1.71], [1.62, 4.14, 8.87], [5.88, 6.57, 7.75], [3.74, 7.23, 9.09], [8.08, 2.0, 5.53], [3.67, 2.25, 2.83], [8.63, 8.75, 10.79], [6.8, 4.09, 7.61], [5.48, 6.53, 4.63], [5.68, 2.96, 4.62], [11.39, 2.35, 6.61], [1.01, 4.09, 1.99], [9.48, 11.47, 10.77], [4.25, 6.96, 2.32], [11.43, 2.0, 9.89], [4.69, 2.47, 7.8], [5.55, 4.11, 2.43], [3.33, 9.55, 0.16], [0.41, 10.16, 2.85], [3.39, 10.0, 9.25], [8.05, 5.87, 9.19], [9.66, 0.15, 7.02], [5.5, 0.28, 1.1], [3.83, 4.79, 0.13], [10.19, 0.06, 2.17], [10.99, 3.43, 4.06], [8.09, 6.21, 6.57], [10.5, 9.6, 8.47], [7.83, 1.56, 1.08], [4.04, 0.75, 10.22]], "Si": [[9.03, 5.58, 5.37], [11.18, 3.66, 5.64], [5.64, 3.44, 8.64], [6.92, 0.38, 1.81], [4.56, 3.42, 3.53], [4.38, 6.05, 8.2], [11.61, 0.01, 2.95], [0.9, 9.05, 3.98], [3.41, 10.05, 5.43], [7.24, 5.66, 7.83], [2.39, 9.88, 10.61], [8.34, 7.85, 0.41]]}}, "density": {"method": "The volume that VASP's r²SCAN+rVV10 gave after the learned potential's quench.", "known_error": "It was 4% from the measured density (root mean square) in 45 oxide glasses and dense films.", "g_per_cm3": 6.52}, "thermal_conductivity": {"method": "Calculated by the harmonic theory of Allen and Feldman, in r²SCAN+rVV10 without spin, by our plane-wave PAW DFT code. That relaxed the cell's atoms again at its volume, to 0.003 eV/Å, and found its force constants by perturbation theory, at 500 eV and Γ. They were interpolated to 4×4×4 wavevectors, with the long-ranged forces of the Born charges. A mode's diffusivity sums its couplings to the others by the heat flux, and we gave that sum's delta function a Gaussian's standard deviation of 0.99 meV, which is four spacings of the lower half of the modes. The modes have Bose–Einstein statistics, and the structure is frozen at every temperature. Anharmonicity, the long free paths of sound waves, any electrons' heat and a film's interfaces are left out.", "known_error": "It usually reads low, and it failed its check on films. For about 55 bulk oxide glasses at room temperature, it gave a median 0.8 of the measured value, and 0.65 to 1.1 for eight in ten. About a quarter of those were measured as diffusivities, which we multiplied by our own heat capacities. For 19 oxide and nitride films the median was 0.8 too, but that range was 0.5 to 1.6, and it predicted the changes between one laboratory's films no better than assuming none. In–Zn and In–Ga–Zn oxides read 0.45 to 0.75, and no oxide of Hf or Zr could be checked. Other temperatures are nearly unchecked, and the cold values can be much lower still, as Si₃N₄'s was at 100 K.", "cautions": ["Some of these results are doubtful; see the notes after them."], "at_300_k_w_per_m_k": 0.395, "along_x_y_and_z_at_300_k_w_per_m_k": [0.422, 0.388, 0.376], "by_temperature_w_per_m_k": {"100 K": 0.246, "150 K": 0.306, "200 K": 0.346, "250 K": 0.375, "300 K": 0.395, "400 K": 0.421, "500 K": 0.437, "600 K": 0.446}, "notes_on_the_results": {"cautions": ["In this cell, some interpolated modes away from Γ are imaginary, and are left out."]}}, "dielectric_response": {"method": "Perturbation theory in r²SCAN+rVV10 by our DFT code, on a shifted 2×2×2 mesh, with the ions' part from the harmonic modes at Γ. One soft mode can dominate that part in a cell.", "known_error": "These weren't themselves checked against measurements. In 356 oxide cells both constants were a median 2% above those of a method in VASP, whose static constant erred by about 25% against measured oxides. That one was 1.6 to 1.8 times too high for five of nine films with much La or Zr, and only 0.4 to 0.6 of the four highest measured constants, those of Nb₂O₅, SrTa₂O₆, LaLuO₃ and a bismuth borate.", "electronic_dielectric_constant": 3.97, "static_dielectric_constant": 17.1, "mean_born_charges_e": {"Ba": 2.88, "Bi": 3.7, "O": -2.16, "Si": 3.31}}, "run_times": ["r²SCAN+rVV10 relaxation, perturbation theory with a field and Allen–Feldman sums in our DFT code (97 atoms): 689 s on 16 vCPUs (AMD EPYC)."]}